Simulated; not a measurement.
{"formula": "Li2CuRhF8", "space_group": "Cmmm", "property": "band gap", "method": {"name": "HSE06, without phonons or spin–orbit coupling", "program": "dft", "known_error": "In our tests on 44 magnetic insulators of 3d metals, HSE06 missed the measured gap, mostly an edge of absorption, by 0.7 eV on average, and was usually too wide."}, "notes": ["An atomic sphere holds only a third to three quarters of a 4d or 5d ion's spin.", "Coordinates of k are in the reciprocal axes of the conventional cell.", "The remaining notes are on the crystal's structure and ground state.", "Without a U, r²SCAN can turn an insulating oxide or halide with moments into a metal.", "r²SCAN can give a metal moments that are too large, or that the real one lacks, and can choose the wrong order."], "caution": "The crystal's structure or ground state is in some doubt; see the notes after the results.", "structure": {"cell": {"a": 6.302, "b": 6.635, "c": 6.256}, "sites": [["Li", "4k", 0, 0, 0.2323], ["Cu", "2b", 0.5, 0, 0], ["Rh", "2c", 0.5, 0, 0.5], ["F", "4g", 0.2072, 0, 0], ["F", "4h", 0.1993, 0, 0.5], ["F", "8n", 0, 0.307, 0.267]], "relaxed_in": "r²SCAN", "starting_structure": "a calculated one from the Alexandria database"}, "values": {"band_gap_eV": 1.92, "gap_type": "direct", "valence_top_at": "zone-boundary point k = (0.5, 0.5, 0)", "conduction_bottom_at": "zone-boundary point k = (0.5, 0.5, 0)", "least_direct_gap_eV": 1.92, "sizes_of_the_largest_moments_within_atomic_spheres_μB": {"Cu": 0.81, "Rh": 0.61}}, "ground_state": {"method": "r²SCAN", "program": "dft", "energy_above_hull_meV_per_atom": 22, "band_gap_eV": 0.0, "magnetic_order": "ferromagnetic", "kind_of_order_is_decided_in_this_method": false}, "notes_on_the_results": {"notes": ["Both edges belong to the minority spin.", "The structure was relaxed as a metal's, since r²SCAN leaves it no gap.", "The remaining notes are on the crystal's structure and ground state.", "The magnetic order is undecided, since the lowest states are too close to rank with confidence.", "The ground state's Fermi level lies about 0.2 eV below a gap of about 1.3 eV, with 1 hole between them for every 12 atoms.", "The ground state leaves out spin–orbit coupling, which is strong on Rh, and can change or remove the moments, and with them the order and any gap."]}, "run_times": {"this_property": ["HSE06 single point with band energies, 2 runs (12 atoms, 108 k-points, spin-polarised): 20 s (bands at 5 k-points) and 34 s (bands at 3 k-points) on 16 vCPUs."]}}